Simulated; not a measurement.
{"formula": "MnRhPd6", "space_group": "C2/m", "property": "magnetic ground state among collinear orders", "method": {"name": "r²SCAN", "program": "dft", "known_error": "On metals of V to Ni other than oxides and halides in our tests, it told rightly whether a magnet has a net moment or is an antiferromagnet in 82 of 96, made strong magnets' net moments 14% too large on average, and gave moments to 13 of 22 that have no magnetic order. Its competing phases and elements may have used any of our builds. Put on one zero, their energies agreed within 0.13 meV per atom in nine of ten, but about one magnetic run in fifty ended in another state."}, "notes": ["The moments are spins alone, and a site's is that within a sphere whose radius is about 0.4 of its atom's shortest bond.", "A label such as Pd1 counts that element's sites, in the structure's order.", "Moments that are too large can reverse the polarisation's sign, as they do in iron.", "In our tests r²SCAN made most magnetic metals' net moments too large, a few by over half. A weak moment can be several times too large, and even a large one may not be real."], "caution": "Some of these results are doubtful; see the notes after them.", "structure": {"cell": {"a": 8.724, "b": 3.898, "c": 7.795, "beta": 116.63}, "sites": [["Mn", "2a", 0, 0, 0], ["Rh", "2c", 0, 0, 0.5], ["Pd", "4i", 0.2479, 0, 0.3742], ["Pd", "4i", 0.2506, 0, 0.8754], ["Pd", "4i", 0.4983, 0, 0.2507]], "relaxed_in": "r²SCAN", "starting_structure": "a calculated one from the Alexandria database"}, "values": {"magnetic_order": "ferrimagnetic", "kind_of_order_is_decided_in_this_method": true, "net_moment_μB_per_formula_unit": 2.54, "magnetisation_T": 0.25, "site_moments_μB": {"Mn": [4.19, -4.19], "Rh": 1.18, "Pd1": [0.35, 0.26], "Pd2": [0.22, 0.18], "Pd3": [0.28, 0.18]}, "spin_polarisation_at_fermi_level_percent": -50, "list_of_orders": [{"order": "the ground state's order (spins opposed in none of the Mn–Mn pairs at 3.91 Å, all at 4.78 Å and half at 7.30 Å)", "energy_meV_per_magnetic_atom": -15.6}, {"order": "spins opposed in none of the Mn–Mn pairs at 3.91 Å, none at 4.78 Å and half at 7.30 Å", "energy_meV_per_magnetic_atom": -4.1}, {"order": "parallel spins", "energy_meV_per_magnetic_atom": 0}, {"order": "parallel spins on Mn with Rh opposed", "energy_meV_per_magnetic_atom": 27}, {"order": "spins opposed in all of the Mn–Mn pairs at 3.91 Å, half at 4.78 Å and half at 7.30 Å", "energy_meV_per_magnetic_atom": 36}]}, "ground_state": {"method": "r²SCAN", "program": "dft", "energy_above_hull_meV_per_atom": 58}, "notes_on_the_results": {"notes": ["By their coarse meshes of k-points, the list's energies can be several meV off.", "The polarisation is averaged over about 0.1 eV, and is negative since it favours the minority spin.", "Spins are parallel out to 3.90 Å, and opposed in all of the Mn–Mn pairs at 4.78 Å.", "This is the lowest state found from eight collinear starts. The list's distances and energies, per Mn, are from rougher runs with fewer k-points, on the structure relaxed from parallel spins. With the two compared states relaxed and with the full k-points, this state lies 18.6 meV per Mn below parallel spins. The list leaves out further states, from +28 up.", "In its magnetic order, a distortion shifts atoms by up to 0.02 Å, which is averaged out in the structure that is given.", "The ground state leaves out spin–orbit coupling, which is strong on Rh, and can change or remove the moments, and with them the order and any gap."]}}